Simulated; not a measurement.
{"material": "HfO2 with Se on 3.12% of the anion sites, stress-free", "series": ["Fluorite oxides with 2 Se on anion sites, in a cell of 32 formula units, stress-free: the host changes", "HfO2 with n Se on anion sites, in a cell of 32 formula units, stress-free: the number n changes"], "method": "Plane-wave PAW DFT in our DFT code, with static nuclei, in a neutral periodic cell of 32 formula units, Hf32O62Se2. Structures were searched with the learned potential PET-MAD, which also proposed the steps, and relaxed on r²SCAN+rVV10's forces at the k-point (¼, ¼, ¼). Values in r²SCAN, PBEsol and LDA are each relaxed again in that functional, on its own lattice, and HSE06's are single points on the r²SCAN+rVV10 structures. Energies, gaps and charges are taken on four k-points that include Γ, after a search for lower electronic states, which also tries spin in the main method, and in the others if the gap is narrow. A gap is between the last filled and the first empty level there, a defect's included. The smooth cutoff is centred at 570 eV, or 510 eV in HSE06. The cell's edges are free and its angles held. The polar phase's long axis is a, its polar and spacer layers alternate along b, and its polar axis is c. Space groups are those of the pure oxides. The starting state was tested for a plateau by relaxing its atoms further, towards 0.001 eV/Å, and then its cell if they moved, and any fall of over 0.5 meV per formula unit was kept. The reversed states and any minimum on a route weren't tested so. Coordinations are Hoppe's effective ones, with their weighted bond lengths. The dopants' and vacancies' sites aren't searched again in the reversed state, so it can differ in energy. Uniform reversal is a climbing elastic band on which the rows of anions along c are held in step, as is the ions' net shift along a and b. The atoms are otherwise free. A barrier is its top over the starting state. That top wasn't tested for a second unstable direction, so a lower way may lie beside it. The polarisation is half the charge that a reversal moves along c, by Berry phases. Those phases, and the images' and the reversed state's energies, are at (¼, ¼, ¼). The steepest slope is the field along c at which the band's own path would run downhill throughout. Nothing is relaxed in a field, so it only estimates the intrinsic coercive field. Real films switch by nuclei and moving walls, at lower fields. The free path holds no atoms, and its barrier depends on the cell's size. It was searched with PET-MAD, on which its way between the saddles rests. The other methods have only the saddle that is highest in the main one.", "known_errors": ["The checks against measurements give mean differences, for r²SCAN+rVV10 unless another method is named. Our marks were set beforehand. A value's is in brackets, and changes between compositions or stresses have to be within 50% of their size, with 80% going the right way.", "The polarisation by the tetragonal route, against spontaneous ones inferred from Y-doped HfO2 films: 12% off on 3 values (mark 20%). This met our marks.", "That polarisation, against √3 times the remanent one of (111) HfO2 films with Ce, Y or Zr: 2.1 times as large on 5 values (mark 20%); the changes are 46% off; 2 of 2 go the right way. This missed our marks. A remanent value counts only the part of a film that is polar and switches.", "The steepest slope of a uniform reversal's energy against its polarisation, on the route where it's least, against the coercive fields along c of (111) HfO2 films with Ce, Y or Zr: 7.7 times as large on 5 values (mark 50%). This missed our marks. Films switch by nuclei and moving walls.", "Barriers have no measured values. Other dopants weren't checked, nor the effects of vacancies or strain.", "VASP's r²SCAN+rVV10 differs by 4% on 22 barriers (of 74 meV per formula unit on average).", "In undoped crystals, on 24 barriers (of 106 meV per formula unit on average), the differences from the RPA are 5% for r²SCAN+rVV10, 7% for r²SCAN, 5% for PBEsol, 9% for LDA and 12% for HSE06.", "The free path is searched twice, the second time harder, and the lower sound one is kept. ", "Our DFT code warns that the Berry phases' mesh is coarse, but 2×2×4 k-points changed 15 polarisations by 0.3% at most.", "Another quasi-random arrangement of the dopants changed 48 uniform barriers by 11% on average, and 37 meV per formula unit at most."], "doubts": ["Some of these results are doubtful; see the notes after them."], "starting_state": {"r²SCAN+rVV10": {"a_b_c_A": [5.271, 5.064, 5.067], "volume_per_cation_site_A3": 33.82, "by_element": {"Hf": {"coordination": 6.6, "bond_A": 2.139, "bader_charge_e": 2.71}, "O": {"coordination": 3.4, "bond_A": 2.136, "bader_charge_e": -1.36}, "Se": {"coordination": 3.8, "bond_A": 2.577, "bader_charge_e": -1.05}}, "mean_anion_shifts_from_fluorite_A": {"tetragonal_along_a": 0.365, "polar_along_c": 0.334, "antipolar_along_c": 0.339}}, "gap_eV": {"r²SCAN+rVV10": 2.79, "HSE06": 3.57}}, "uniform_reversal": {"by the tetragonal structure": {"motion": "The threefold oxygens go back through their fluorite sites, and the same layers end polar.", "barrier_meV_per_formula_unit": {"r²SCAN+rVV10": 109.9, "PBEsol": 100.9, "LDA": 110.0, "HSE06": 91.0}, "polarisation_uC_per_cm2": {"r²SCAN+rVV10": 61.5, "r²SCAN": 59.3, "PBEsol": 61.3, "LDA": 63.9}, "steepest_slope_as_a_field_there_and_back_MV_per_cm": {"r²SCAN+rVV10": [16.5, 25.0], "PBEsol": [15.7, 23.1], "LDA": [17.9, 23.5]}, "reversed_state's_energy_meV_per_formula_unit": {"r²SCAN+rVV10": 0.0, "r²SCAN": 0.0, "PBEsol": 0.0, "LDA": 0.0}, "no_field": "In r²SCAN the band takes another way, or is too irregular for one.", "r²SCAN+rVV10": {"tetragonal_minimum": "a distorted one, in which only 34% of the Hf and Zr that could have eight bonds keep them", "anions'_mean_travel_against_the_cations_A": 0.669, "effective_charge_of_an_anion_over_that_travel_e": -1.94, "images": {"charge_switched_uC_per_cm2": [0.0, 3.8, 12.6, 22.0, 31.6, 40.6, 47.1, 53.7, 59.7, 62.8, 69.2, 76.3, 83.2, 92.9, 101.3, 108.7, 116.4, 123.1], "energy_meV_per_formula_unit": [0.0, 7.3, 30.1, 61.9, 88.1, 98.1, 92.9, 80.0, 72.5, 81.1, 94.9, 106.0, 109.9, 101.6, 72.6, 34.0, 8.2, 0.0], "largest_force_left_eV_per_A": 0.07}}, "top": {"r²SCAN+rVV10": {"a_b_c_A": [5.299, 5.122, 5.109], "volume_per_cation_site_A3": 34.67, "by_element": {"Hf": {"coordination": 6.1, "bond_A": 2.121, "bader_charge_e": 2.71}, "O": {"coordination": 3.1, "bond_A": 2.119, "bader_charge_e": -1.36}, "Se": {"coordination": 3.3, "bond_A": 2.538, "bader_charge_e": -1.04}}, "mean_anion_shifts_from_fluorite_A": {"tetragonal_along_a": 0.348, "polar_along_c": -0.12, "antipolar_along_c": -0.081}}, "gap_eV": {"r²SCAN+rVV10": 2.44, "HSE06": 3.18}}}, "with the layers changing roles": {"motion": "The spacer layers turn polar as the polar ones turn into spacers. Halfway is the Pbcn structure, or the tetragonal one where the antipolar shift vanishes.", "barrier_meV_per_formula_unit": {"r²SCAN+rVV10": 97.0, "r²SCAN": 65.7, "PBEsol": 92.5, "HSE06": 53.6}, "HSE06_along_the_band": {"about": "The r²SCAN+rVV10 top is image 4, where the start is 0. HSE06 was run on each inner image whose r²SCAN+rVV10 energy over the start is positive and exceeds 80% of HSE06's at that top, and its highest counts as its top. Its own path wasn't relaxed.", "energy_by_image_meV_per_formula_unit": {"2": 38.1, "3": 53.6, "4": 48.7, "5": 23.1, "6": 1.1, "7": -3.6, "8": 16.2, "9": 37.7, "10": 46.5, "11": 43.1, "the band's end": 39.8}}, "polarisation_uC_per_cm2": {"r²SCAN+rVV10": 57.6, "r²SCAN": 54.9, "PBEsol": 57.8, "LDA": 61.8}, "steepest_slope_as_a_field_there_and_back_MV_per_cm": {"r²SCAN+rVV10": [16.8, 12.1], "r²SCAN": [16.4, 16.9], "PBEsol": [15.8, 12.3], "LDA": [20.4, 11.8]}, "reversed_state's_energy_meV_per_formula_unit": {"r²SCAN+rVV10": 48.6, "r²SCAN": 41.7, "PBEsol": 43.0, "LDA": 47.6}, "antipolar_shift_near_halfway_A": {"r²SCAN+rVV10": 0.4, "r²SCAN": 0.41, "PBEsol": 0.4, "LDA": 0.36}, "r²SCAN+rVV10": {"anions'_mean_travel_against_the_cations_A": 0.625, "effective_charge_of_an_anion_over_that_travel_e": -1.94, "images": {"charge_switched_uC_per_cm2": [0.0, 10.3, 22.2, 33.5, 42.7, 53.1, 59.8, 69.2, 74.9, 83.0, 94.0, 105.1, 115.1], "energy_meV_per_formula_unit": [0.0, 18.0, 59.3, 88.8, 97.1, 85.1, 70.9, 67.1, 74.8, 81.2, 75.2, 59.9, 48.6], "largest_force_left_eV_per_A": 0.08}}, "top": {"r²SCAN+rVV10": {"a_b_c_A": [5.557, 5.046, 5.165], "volume_per_cation_site_A3": 36.21, "by_element": {"Hf": {"coordination": 5.6, "bond_A": 2.092, "bader_charge_e": 2.71}, "O": {"coordination": 2.9, "bond_A": 2.091, "bader_charge_e": -1.36}, "Se": {"coordination": 3.3, "bond_A": 2.546, "bader_charge_e": -1.06}}, "mean_anion_shifts_from_fluorite_A": {"tetragonal_along_a": 0.5, "polar_along_c": 0.116, "antipolar_along_c": 0.348}}, "gap_eV": {"r²SCAN+rVV10": 3.01, "HSE06": 3.77}}}, "across the cation planes": {"motion": "The threefold oxygens go on through a plane of cations, by the Pbcm structure. That moves charge the opposite way to the other two routes.", "barrier_meV_per_formula_unit": {"r²SCAN+rVV10": 105.6, "r²SCAN": 113.4, "PBEsol": 107.5, "LDA": 107.0, "HSE06": 125.6}, "polarisation_uC_per_cm2": {"r²SCAN+rVV10": 58.5, "r²SCAN": 60.2, "PBEsol": 58.8, "LDA": 58.3}, "steepest_slope_as_a_field_there_and_back_MV_per_cm": {"r²SCAN+rVV10": [13.0, 12.9], "r²SCAN": [13.5, 13.5], "PBEsol": [13.3, 13.3], "LDA": [13.8, 13.7]}, "reversed_state's_energy_meV_per_formula_unit": {"r²SCAN+rVV10": 0.1, "r²SCAN": 0.1, "PBEsol": 0.2, "LDA": 0.2}, "r²SCAN+rVV10": {"anions'_mean_travel_against_the_cations_A": 0.598, "effective_charge_of_an_anion_over_that_travel_e": -2.07, "images": {"charge_switched_uC_per_cm2": [0.0, 7.6, 17.8, 29.8, 43.5, 58.5, 73.5, 87.1, 99.2, 109.4, 117.1], "energy_meV_per_formula_unit": [0.0, 8.0, 31.9, 64.3, 93.1, 105.6, 93.4, 64.6, 32.2, 8.2, 0.1], "largest_force_left_eV_per_A": 0.06}}, "top": {"r²SCAN+rVV10": {"a_b_c_A": [5.309, 5.013, 5.016], "volume_per_cation_site_A3": 33.37, "by_element": {"Hf": {"coordination": 6.1, "bond_A": 2.122, "bader_charge_e": 2.7}, "O": {"coordination": 3.1, "bond_A": 2.112, "bader_charge_e": -1.36}, "Se": {"coordination": 4.1, "bond_A": 2.644, "bader_charge_e": -1.09}}, "mean_anion_shifts_from_fluorite_A": {"tetragonal_along_a": 0.368, "polar_along_c": 0.627, "antipolar_along_c": 0.627}}, "gap_eV": {"r²SCAN+rVV10": 2.67, "HSE06": 3.42}}}}, "easiest_uniform_route": {"r²SCAN+rVV10": "with the layers changing roles", "PBEsol": "with the layers changing roles", "LDA": "across the cation planes", "HSE06": "with the layers changing roles"}, "lowest_free_path_found": {"search": "PET-MAD relaxed 14 paths, towards 3 reversed states. The one that was kept, by its r²SCAN+rVV10 top, began as the route across the cation planes, taken by single rows of oxygen. It has 6 high summits in PET-MAD, of which r²SCAN+rVV10 refined 2.", "barrier_meV_per_formula_unit": {"r²SCAN+rVV10": 30.3, "r²SCAN": 28.9, "PBEsol": 26.4, "LDA": 29.3, "HSE06": 30.6}, "PET-MAD": {"deepest_well_on_the_way_under_both_polar_states_meV_per_formula_unit": 43}, "r²SCAN+rVV10": {"barrier_eV_per_cell": 0.97, "barrier_over_the_lowest_uniform_one": 0.31, "rows_of_oxygen_at_the_top": {"under a fifth of the way": 0, "on their way": 5, "over four fifths of the way": 3}}, "top": {"r²SCAN+rVV10": {"a_b_c_A": [5.274, 5.041, 5.107], "volume_per_cation_site_A3": 33.94, "by_element": {"Hf": {"coordination": 6.5, "bond_A": 2.134, "bader_charge_e": 2.7}, "O": {"coordination": 3.3, "bond_A": 2.129, "bader_charge_e": -1.36}, "Se": {"coordination": 4.0, "bond_A": 2.621, "bader_charge_e": -1.08}}, "mean_anion_shifts_from_fluorite_A": {"tetragonal_along_a": 0.325, "polar_along_c": 0.756, "antipolar_along_c": 0.754}}, "gap_eV": {"r²SCAN+rVV10": 2.76, "HSE06": 3.53}}}, "changes": {"from": "HfO2, stress-free", "the barrier to uniform reversal by the tetragonal structure, in meV per formula unit": {"r²SCAN+rVV10": 24.3, "PBEsol": 21.1, "LDA": 31.1, "HSE06": 10.8, "methods_agree_on_the_sign": "yes among these, but there is no value in r²SCAN"}, "the barrier to uniform reversal with the layers changing roles, in meV per formula unit": {"r²SCAN": 0.2, "HSE06": 1.6, "methods_agree_on_the_sign": "too close to tell"}, "the barrier to uniform reversal across the cation planes, in meV per formula unit": {"r²SCAN+rVV10": -62.1, "r²SCAN": -68.6, "PBEsol": -63.0, "LDA": -59.2, "HSE06": -74.5, "methods_agree_on_the_sign": "yes"}, "the barrier on the lowest free path found, in meV per formula unit": {"r²SCAN+rVV10": -30.6, "r²SCAN": -36.5, "PBEsol": -33.6, "LDA": -30.4, "methods_agree_on_the_sign": "yes"}, "the polarisation that reverses by the tetragonal structure, in μC/cm²": {"r²SCAN+rVV10": 7.6, "r²SCAN": 7.1, "PBEsol": 6.9, "LDA": 7.0, "methods_agree_on_the_sign": "yes"}, "the polarisation that reverses across the cation planes, in μC/cm²": {"r²SCAN+rVV10": -9.7, "r²SCAN": -9.1, "PBEsol": -8.9, "LDA": -9.1, "methods_agree_on_the_sign": "yes"}}, "r²SCAN+rVV10_structure_at_the_top_with_the_layers_changing_roles": {"cell_A": [[11.115, 0.0, 0.0], [0.0, 10.093, 0.0], [0.0, 0.0, 10.33]], "fractional_positions": {"Hf": "0.0255 0.0027 0.0136; 0.0273 0.0013 0.5199; 0.9472 0.2218 0.2808; 0.9770 0.2510 0.7681; 0.0076 0.5206 0.9896; 0.0362 0.4993 0.5030; 0.9683 0.7530 0.2645; 0.9724 0.7531 0.7597; 0.2229 0.0046 0.2687; 0.2314 0.0039 0.7543; 0.2561 0.2343 0.9901; 0.2869 0.2520 0.5150; 0.2305 0.5852 0.2447; 0.2204 0.5013 0.7606; 0.2828 0.7638 0.0036; 0.2774 0.7488 0.5164; 0.5259 0.0065 0.0105; 0.5266 0.9918 0.5290; 0.4919 0.2251 0.2620; 0.4777 0.2469 0.7673; 0.5146 0.4881 0.0308; 0.5312 0.4981 0.5122; 0.4845 0.7502 0.2721; 0.4774 0.7369 0.7651; 0.7166 0.9926 0.2713; 0.7311 0.9999 0.7682; 0.7713 0.2403 0.0153; 0.7733 0.2532 0.5314; 0.7291 0.4998 0.2625; 0.7172 0.4969 0.7770; 0.7705 0.7457 0.0182; 0.7801 0.7375 0.5174", "O": "0.1620 0.1172 0.1149; 0.0763 0.1149 0.3652; 0.1639 0.1282 0.6169; 0.0986 0.1388 0.8754; 0.1879 0.4034 0.4616; 0.0614 0.4031 0.6835; 0.1637 0.3992 0.9265; 0.1486 0.6540 0.0859; 0.1047 0.6612 0.3717; 0.1683 0.6237 0.6123; 0.0813 0.6260 0.8469; 0.0631 0.8987 0.1792; 0.1811 0.9036 0.4388; 0.0755 0.8961 0.6817; 0.1764 0.9019 0.9219; 0.4092 0.1187 0.1144; 0.3337 0.1281 0.3632; 0.4133 0.1199 0.6225; 0.3448 0.1154 0.8638; 0.4444 0.3396 0.4450; 0.3220 0.3489 0.6950; 0.4215 0.3480 0.9296; 0.4077 0.6388 0.1176; 0.3539 0.6318 0.3748; 0.4195 0.6255 0.6133; 0.3275 0.6344 0.8581; 0.3095 0.8439 0.1926; 0.4277 0.8597 0.4295; 0.3280 0.8558 0.6786; 0.4307 0.8592 0.9262; 0.6510 0.1276 0.1283; 0.5808 0.1017 0.3745; 0.6648 0.1140 0.6195; 0.5956 0.1266 0.8688; 0.5799 0.3872 0.1839; 0.6824 0.3916 0.4264; 0.5770 0.3863 0.6745; 0.6661 0.3848 0.9332; 0.6573 0.6199 0.1171; 0.5932 0.6184 0.3649; 0.6675 0.6176 0.6220; 0.5766 0.6108 0.8723; 0.5693 0.8933 0.1719; 0.6709 0.8744 0.4244; 0.5783 0.8840 0.6851; 0.6772 0.8934 0.9282; 0.9023 0.1142 0.1199; 0.8173 0.1225 0.3786; 0.9146 0.1270 0.6232; 0.8444 0.1210 0.8711; 0.8104 0.3415 0.1823; 0.9239 0.3432 0.4514; 0.8172 0.3522 0.6965; 0.9173 0.3560 0.9338; 0.9029 0.6336 0.1153; 0.8443 0.6212 0.3692; 0.9218 0.6316 0.6119; 0.8380 0.6192 0.8736; 0.8144 0.8525 0.1818; 0.9224 0.8625 0.4275; 0.8231 0.8561 0.6761; 0.9241 0.8562 0.9289", "Se": "0.0543 0.4249 0.2163; 0.3188 0.3707 0.1897"}}, "notes_on_the_results": {"doubts": ["In r²SCAN the band by the tetragonal structure settled on another way than in r²SCAN+rVV10, so its top (95.4 meV per formula unit) isn't counted as this route's barrier.", "In PET-MAD the free path passes through a structure 43 meV per formula unit below both polar states. The barrier that is given counts from the start, and the climb out of that structure is larger."]}, "run_times": ["tighter r²SCAN+rVV10 relaxations of the phases in our DFT code, 5 runs (96 atoms): 62 to 254 s each on 8 vCPUs (AMD EPYC, Intel Xeon).", "one route's r²SCAN+rVV10 relaxations and elastic bands in our DFT code, with starts and steps from PET-MAD, 5 runs (96 atoms): 1,859 to 16,374 s each on 8 vCPUs (AMD EPYC, AMD EPYC 9755, Intel Xeon).", "a search for paths with PET-MAD, and its r²SCAN+rVV10 saddles in our DFT code, 2 runs (96 atoms): 1,569 to 3,682 s each on 16 vCPUs (AMD EPYC 9755).", "r²SCAN+rVV10 single points in our DFT code, with a search for lower electronic states and Bader charges (96 atoms): 2,723 s on 8 vCPUs (AMD EPYC 9755).", "the phases, bands and saddle relaxed again in r²SCAN, in our DFT code, with steps from PET-MAD (96 atoms): 4,599 s on 8 vCPUs (AMD EPYC 9755).", "tighter r²SCAN relaxations of the phases in our DFT code (96 atoms): 382 s on 8 vCPUs (AMD EPYC 9755).", "r²SCAN single points in our DFT code, with a search for lower electronic states (96 atoms): 940 s on 8 vCPUs (AMD EPYC 9755).", "the phases, bands and saddle relaxed again in PBEsol, in our DFT code, with steps from PET-MAD (96 atoms): 2,533 s on 8 vCPUs (AMD EPYC 9755).", "tighter PBEsol relaxations of the phases in our DFT code (96 atoms): 240 s on 8 vCPUs (AMD EPYC 9755).", "PBEsol single points in our DFT code, with a search for lower electronic states (96 atoms): 246 s on 8 vCPUs (AMD EPYC 9755).", "the phases, bands and saddle relaxed again in LDA, in our DFT code, with steps from PET-MAD (96 atoms): 3,174 s on 8 vCPUs (AMD EPYC 9755).", "tighter LDA relaxations of the phases in our DFT code (96 atoms): 205 s on 8 vCPUs (AMD EPYC 9755).", "LDA single points in our DFT code, with a search for lower electronic states (96 atoms): 292 s on 8 vCPUs (AMD EPYC 9755).", "HSE06 single points in our DFT code, with a search for lower electronic states, 3 runs (96 atoms): 14 to 99 s each on one H100.", "r²SCAN+rVV10 single points in our DFT code, with a search for lower electronic states and Berry phases (96 atoms): 3,276 s on 8 vCPUs (AMD EPYC 9755).", "r²SCAN single points in our DFT code, with a search for lower electronic states and Berry phases (96 atoms): 4,221 s on 8 vCPUs (AMD EPYC 9755).", "PBEsol single points in our DFT code, with a search for lower electronic states and Berry phases (96 atoms): 752 s on 8 vCPUs (AMD EPYC 9755).", "LDA single points in our DFT code, with a search for lower electronic states and Berry phases (96 atoms): 705 s on 8 vCPUs (AMD EPYC 9755)."]}